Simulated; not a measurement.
{"formula": "GeSe", "space_group": "Pnma", "property": "the electronic and static permittivities, Born charges and optical vibrations at Γ", "method": {"name": "the dielectric response, starting from the crystal as relaxed in RPBE", "program": "our DFT code", "run_in": "RPBE", "as_run": ["Our DFT code calculated the response to a field and the vibrations at Γ by perturbation theory in RPBE, for the relaxed crystal."], "by_quantity": ["birefringence: RPBE, of the electrons alone, at long wavelengths; in size", "refractive index: RPBE, of the electrons alone, at long wavelengths"], "in_general": "Perturbation theory gives the electronic permittivity and, except in most magnets, the Born charges. Where it can't take the ground state's functional, another stands in. Harmonic vibrations give the ions' part. Against measurements, r²SCAN's electronic permittivity was typically 5% off (HSE06's 2%), at worst 31% high or 66% low, and the top frequency 3%. Across 120 crystals, r²SCAN's static permittivity was typically 4% off below 20, and 21% above. Our DFT code gives the electrons' response and force constants. A repeat uses VASP. Our own scripts take slopes where runs give only forces or Berry phases, impose symmetry and sum rules, find the modes, and apply Gonze and Lee's formulas."}, "notes": ["Our DFT code calculated the response to a field and the vibrations at Γ by perturbation theory in RPBE, for the relaxed crystal."], "caution": "Some of these results are doubtful; see the notes after them.", "values": {"electronic_permittivity": 6.26, "static_permittivity": 9.0, "refractive_index": 2.501, "birefringence": 1.153, "lowest_optical_vibration_at_Γ_in_cm⁻¹": 1, "highest_vibration_at_Γ_without_the_longitudinal_shift_in_cm⁻¹": 233, "highest_vibration_at_Γ_with_the_longitudinal_shift_in_cm⁻¹": 233}, "structure": {"cell": {"a": 15.51, "b": 3.847, "c": 4.934}, "sites": [["Ge", "4c", 0.1656, 0.25, 0.1834], ["Se", "4c", 0.3257, 0.25, 1.0394]], "relaxed_in": "RPBE", "starting_structure": "a measured one from the Crystallography Open Database"}, "notes_on_the_results": {"notes": ["Electronic permittivity ε∞, with the ions held: 2.88 along a, 8.12 along b and 7.77 along c, with a mean of 6.26. Well below the gap and above the vibrations, the mean gives a refractive index of 2.501, and the birefringence is 1.153. Light that passes straight through the layers has indices of 2.787 and 2.850, which differ by 0.062.", "Born charges in e, as means over directions: Ge +1.71 (principal values +0.37, +2.22 and +2.54), Se −1.71 (principal values −2.54, −2.30 and −0.29).", "Static permittivity, with the ions free and the cell held: 3.02 along a, 13.0 along b and 11.0 along c, with a mean of 9.01. For a field straight across the layers it is 3.02. Of the 2.76 that the ions add to the mean, 1.63 comes from the vibration at 153 cm⁻¹ (kinetic energy 52% Ge and 48% Se), 0.50 from that at 192 cm⁻¹ (55% Ge and 45% Se) and 0.44 from that at 169 cm⁻¹ (53% Ge and 47% Se). The lowest vibration that adds 0.1 or more is at 66 cm⁻¹ (56% Se and 44% Ge), and adds 0.13. The polar vibrations' mean frequency, weighted by what each adds and taken over inverse squares, is 145 cm⁻¹.", "Optical vibrations at Γ, without the longitudinal shift, run from 1 to 233 cm⁻¹, and number 21. The lowest one's kinetic energy is 52% Se and 48% Ge, and the highest one's 51% Ge and 49% Se. With the field that a long polar wave brings, the highest frequency in any direction is 233 cm⁻¹.", "The lowest frequency is too near zero to tell whether the crystal would distort, since for such a vibration a real one under 20 cm⁻¹ can't be told from an imaginary one."], "on_the_method": {"caveats": ["The lowest frequency is too near zero to tell whether the crystal would distort, since for such a vibration a real one under 20 cm⁻¹ can't be told from an imaginary one.", "Its layers, chains or molecules are all but unbound in this functional, so its volume probably depends on where the relaxation stopped."]}}, "run_times": {"this_calculation": ["Our DFT code, RPBE DFPT Γ-point phonons, permittivity and Born charges with their ground state (8 atoms, 48 k-points, 480-point k-mesh for the field's response in a reduced basis): 2.5 min on 16 vCPUs (AMD EPYC)."]}}